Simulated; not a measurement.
{"formula": "Mo2Ru5SiB2", "space_group": "P4/mbm", "property": "Bader charges", "method": {"name": "r²SCAN, with Bader's analysis of the density", "program": "our DFT code", "known_error": "In our tests on over 100 crystals, our DFT code's and VASP's mean charges of an element differed by 0.01 e in the median, and by about 0.3 e at most, in perchlorates, where our DFT code's match a calculation with all the electrons."}, "notes": ["Sites are numbered by element in the order of the structure's list, and are given only where an element's atoms differ by 0.05 e or more.", "A Bader charge is not an oxidation state: in a salt it's usually smaller, and in an alloy it also counts how the atoms share the space.", "Our own script averages the atoms' charges, and gives any maximum of the density on a bond between two like atoms of a non-metal or metalloid to those atoms.", "Electrons between the atoms, as in an electride, count as an atom's unless the density has a maximum there."], "values": {"mean_charges_e": {"Mo": 0.9, "Ru": -0.42, "Si": 0.71, "B": -0.21}, "charges_of_unlike_sites_e": {"Ru1": -0.3, "Ru2": -0.45}, "mean_basin_volumes_Å3": {"Mo": 13.1, "Ru": 14.3, "Si": 9.7, "B": 6.8}}, "structure": {"cell": {"a": 9.202, "c": 2.863}, "sites": [["Mo", "4g", 0.1788, 0.6788, 0], ["Ru", "2c", 0, 0.5, 0.5], ["Ru", "8j", 0.0641, 0.21, 0.5], ["Si", "2a", 0, 0, 0], ["B", "4g", 0.3744, 0.8744, 0]], "relaxed_in": "r²SCAN", "starting_structure": "a calculated one from the Alexandria database"}, "ground_state": {"method": "r²SCAN", "program": "our DFT code", "energy_above_hull_meV_per_atom": 0, "magnetic_order": "none"}, "run_times": {"this_property": ["Our DFT code, r²SCAN single point with Bader charges (20 atoms, 352 k-points): 25 s on 16 vCPUs (Intel Xeon)."]}}